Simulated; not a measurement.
{"material": "amorphous As₃₇Se₄₆Te₁₇", "nominal_atomic_percent": {"As": 37.0, "Se": 46.0, "Te": 17.0}, "how_its_cells_were_made": "A learned potential (a NEP) cooled 6 melts of about 100 atoms (starting temperature 1200 K) at 0.7 K/ps, under 0.3 GPa, and another, PET-MAD, annealed them. VASP, in r²SCAN+rVV10 without spin, then relaxed each glass's atoms and volume at 0 K. The melts were cooled under a load, which was chosen to bring six trial glasses near their measured densities. So fast a quench leaves more disorder than a real glass has, and the composition may really crystallise or unmix.", "cell": "Number 1 of 6. One cell's values scatter about the glass's.", "atoms_in_the_cell": {"As": 36, "Se": 45, "Te": 17}, "structure": {"method": "A learned potential's quench, last relaxed in r²SCAN+rVV10 by our DFT code.", "cubic_cell_side_angstrom": 14.472, "positions_angstrom": {"As": [[5.71, 6.26, 6.17], [2.69, 3.27, 0.4], [4.4, 11.32, 12.87], [2.92, 14.19, 0.34], [0.33, 3.98, 9.79], [6.76, 1.53, 4.17], [8.94, 7.84, 12.11], [10.81, 8.97, 4.13], [1.3, 12.05, 10.2], [1.78, 0.67, 5.07], [1.1, 8.79, 3.81], [8.78, 4.43, 13.75], [3.91, 11.5, 8.12], [5.35, 5.36, 9.73], [0.67, 1.5, 9.74], [9.47, 6.09, 6.1], [6.5, 0.97, 13.83], [12.05, 12.44, 9.33], [8.87, 2.34, 7.14], [3.51, 6.48, 12.35], [1.29, 5.28, 1.03], [13.3, 13.22, 6.17], [10.32, 7.75, 1.99], [12.62, 1.11, 5.59], [11.6, 4.02, 7.81], [6.28, 9.69, 6.53], [4.21, 0.77, 2.23], [6.65, 10.77, 2.77], [13.8, 14.42, 0.28], [14.04, 13.74, 12.34], [10.86, 9.58, 9.73], [11.0, 1.09, 10.02], [12.11, 5.1, 0.43], [5.18, 7.87, 0.9], [13.06, 8.49, 6.8], [11.46, 13.49, 2.99]], "Se": [[4.87, 4.29, 0.31], [2.54, 6.96, 4.5], [7.22, 11.38, 5.05], [6.05, 8.43, 3.08], [12.49, 7.37, 4.77], [7.58, 5.67, 7.56], [12.56, 1.16, 3.2], [3.87, 9.9, 6.31], [5.47, 4.27, 4.82], [1.13, 1.12, 12.06], [3.77, 13.99, 4.27], [3.98, 5.8, 7.8], [4.72, 12.6, 0.42], [12.52, 8.56, 1.37], [10.9, 11.52, 11.24], [2.67, 2.54, 2.69], [13.91, 3.65, 1.17], [10.65, 11.17, 7.84], [2.66, 2.42, 6.56], [12.0, 12.88, 0.72], [9.05, 8.41, 5.73], [12.05, 9.66, 13.79], [4.89, 13.07, 11.19], [7.36, 2.89, 12.59], [8.59, 8.87, 9.94], [6.23, 11.06, 8.55], [7.57, 13.99, 3.0], [13.93, 10.85, 9.22], [10.8, 6.22, 8.17], [8.86, 10.64, 1.81], [13.2, 12.14, 4.04], [4.28, 5.9, 1.96], [3.52, 4.44, 11.05], [1.03, 11.82, 12.59], [10.68, 0.42, 12.14], [13.66, 4.47, 6.66], [8.84, 1.93, 9.58], [2.8, 10.21, 9.87], [5.21, 7.47, 10.94], [1.05, 13.14, 1.41], [6.53, 10.17, 12.98], [10.96, 5.44, 2.54], [10.91, 3.22, 13.95], [1.18, 13.52, 6.7], [12.39, 3.81, 10.11]], "Te": [[1.08, 7.39, 11.55], [11.57, 7.66, 12.27], [9.04, 2.85, 4.01], [6.79, 0.77, 6.7], [0.64, 10.0, 6.07], [7.43, 5.02, 3.34], [0.33, 4.85, 12.3], [0.05, 6.53, 7.84], [8.96, 5.36, 11.28], [7.22, 13.9, 11.77], [8.54, 0.7, 0.97], [3.16, 1.42, 8.82], [0.89, 5.25, 3.6], [2.85, 10.54, 2.95], [8.16, 11.85, 14.05], [10.21, 0.25, 6.23], [2.83, 9.15, 0.62]]}}, "density": {"method": "The volume that VASP's r²SCAN+rVV10 gave after the learned potential's quench.", "known_error": "It was about 4% under the measured density in 32 chalcogenide glasses and films.", "g_per_cm3": 4.61}, "thermal_conductivity": {"method": "Calculated by the harmonic theory of Allen and Feldman, in r²SCAN+rVV10 without spin, by our plane-wave PAW DFT code. That relaxed the cell's atoms again at its volume, to 0.003 eV/Å, and found its force constants by perturbation theory, at 300 eV and Γ. They were interpolated to 4×4×4 wavevectors, with the long-ranged forces of the Born charges. A mode's diffusivity sums its couplings to the others by the heat flux, and we gave that sum's delta function a Gaussian's standard deviation of 0.35 meV, which is four spacings of the lower half of the modes. The modes have Bose–Einstein statistics, and the structure is frozen at every temperature. Anharmonicity, the long free paths of sound waves, any electrons' heat and a film's interfaces are left out.", "known_error": "It usually reads low, and it failed its check on changes. For about 35 chalcogenide glasses and films at room temperature, it gave a median of about 0.75 of the measured value, and 0.6 to 1.15 for eight in ten. Most bulk selenides read about 0.7, as did Ge₂Sb₂Te₅, the best-measured film, while one laboratory's films and two Te-rich glasses mostly read high. It followed the changes among bulk Ge–Ga–Se glasses, but among like tellurides it did worse than assuming none. Other temperatures are unchecked, and many such glasses soften or crystallise below 600 K.", "at_300_k_w_per_m_k": 0.126, "along_x_y_and_z_at_300_k_w_per_m_k": [0.123, 0.12, 0.136], "by_temperature_w_per_m_k": {"100 K": 0.116, "150 K": 0.122, "200 K": 0.124, "250 K": 0.126, "300 K": 0.126, "400 K": 0.127, "500 K": 0.127, "600 K": 0.128}}, "dielectric_response": {"method": "Perturbation theory in r²SCAN+rVV10 by our DFT code, on one shifted k-point, with the ions' part from the harmonic modes at Γ. One soft mode can dominate that part in a cell.", "known_error": "These weren't checked against measurements, and defect levels in a quenched cell's gap can inflate them. In 99 chalcogenide cells the electronic constant was a median 6% above that of a method in VASP, and the static one 9%.", "electronic_dielectric_constant": 9.01, "static_dielectric_constant": 13.8, "mean_born_charges_e": {"As": 1.44, "Se": -1.1, "Te": -0.12}}, "run_times": ["r²SCAN+rVV10 relaxation, perturbation theory with a field and Allen–Feldman sums in our DFT code (98 atoms): 1,558 s on 16 vCPUs (AMD EPYC)."]}